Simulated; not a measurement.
{"material": "amorphous Si₈₄Zr₁₆ oxynitride with 29% N", "family": "silicate glasses and oxynitrides", "design": {"base": "Si", "second": "Zr", "second_percent": 16, "third": null, "third_percent": 0, "fourth": null, "fourth_percent": 0, "nitrogen": 29}, "nominal_atomic_percent": {"N": 18.44, "O": 45.15, "Si": 30.58, "Zr": 5.83}, "method": "One cell of this glass, which learned potentials quenched from the melt and DFT then relaxed. One cell's values scatter about the glass's. Springs kept the hot anions from pairing. So fast a quench leaves more disorder than a real glass has, and the composition may really crystallise or unmix. VASP then calculated the cells in r²SCAN+rVV10 at one k-point, without spin. A learned potential proposes how the ions follow a strain or a field, and directions in which it slides are pinned. That can leave one cell's modulus a fifth too high. The moduli are Voigt's averages, an upper bound. Neighbours are counted within 1.32 times the cation's usual distance to its three nearest anions, and their means are over the cations. The mean bond length averages each kind of bond's median. The formation energy is from the elements' crystals and molecules, with no correction. The electrons' responses are plain r²SCAN's. The spectrum is of independent electrons on a finer mesh, with the empty bands raised by HSE06's shift. Tauc's line is fitted where α is 30,000 to 200,000 per cm, and no gap is given where it ends well below the cells' lowest transitions. The index is at 633 nm, from ε∞ in a finite field, with that spectrum's dispersion.", "check_against_measurements": {"summary": "Against measurements on dense films and bulk glasses of oxides and oxynitrides, this method's mean error, and its root-mean-square error in a change, were: density 1% low and 5% (45 cases); Young's modulus 18% low and 21% (29 cases); index 1% high and 3% (34 cases); dielectric constant κ 3% low and 37% (76 cases); Tauc gap 13% low and 23% (31 cases, and 1 with no value). Over amorphous materials of all sorts, they were 1% high and 2% for 50 bond lengths, and 1% high and 13% for 53 coordination numbers. No formation energy or thermal conductivity was compared.", "properties": {"density": {"bar": "met", "least_change_taken_as_resolved": "12%"}, "Young's modulus": {"bar": "missed, with an error in a change of 21% (23% among films), against a bar of 11% and 64% for predicting no change", "least_change_taken_as_resolved": "26%"}, "refractive index": {"bar": "missed, with an error in a change of 4.1% among films, against a bar of 3.5% and 19% for predicting no change", "least_change_taken_as_resolved": "7%"}, "dielectric constant κ": {"bar": "missed, with an error in a change of 37% (45% among films), against a bar of 15% and 90% for predicting no change", "least_change_taken_as_resolved": "57%"}, "Tauc gap": {"bar": "missed, with an error in a change of 23%, against a bar of 9% and 39% for predicting no change", "least_change_taken_as_resolved": "26%"}, "mean bond length": {"bar": "missed, with an error in a change of 2.7% among films, against a bar of 2% and 22% for predicting no change", "least_change_taken_as_resolved": "4%"}, "mean coordination number": {"bar": "missed, with an error in a change of 13% (15% among films), against a bar of 10% and 69% for predicting no change", "least_change_taken_as_resolved": "17%"}}}, "atoms_in_the_cell": {"N": 18, "O": 43, "Si": 29, "Zr": 6}, "density_g_per_cm3": 3.087, "youngs_modulus_gpa": 99.93, "mean_coordination": 4.143, "mean_bond_length_angstrom": 1.756, "formation_energy_ev_per_atom": -2.41, "bulk_modulus_gpa": 70.482, "shear_modulus_gpa": 39.539, "failures": [], "structure_from_the_learned_potential": {"cubic_cell_side_angstrom": 10.749, "positions_angstrom": {"N": [[10.137, 3.971, 5.84], [8.204, 2.974, 7.406], [10.622, 9.474, 2.038], [7.664, 5.376, 4.193], [3.566, 0.752, 8.82], [6.491, 7.982, 3.957], [1.005, 6.845, 1.572], [7.322, 0.216, 8.641], [5.164, 0.184, 0.621], [8.828, 9.545, 10.667], [8.969, 7.586, 2.275], [8.76, 7.785, 5.069], [3.349, 10.031, 6.283], [7.785, 3.833, 1.813], [9.36, 0.995, 6.465], [2.366, 8.911, 8.244], [0.333, 7.393, 9.772], [10.696, 6.873, 6.467]], "O": [[9.401, 1.245, 9.275], [5.433, 5.782, 8.515], [8.439, 2.69, 4.36], [1.86, 0.829, 1.846], [4.703, 7.774, 7.036], [7.218, 8.105, 8.827], [5.614, 8.085, 0.953], [10.615, 3.76, 8.729], [2.893, 4.063, 2.083], [9.906, 5.24, 0.467], [8.182, 3.739, 9.961], [4.939, 5.102, 0.628], [4.46, 2.905, 7.271], [1.565, 5.072, 10.259], [5.603, 0.846, 5.997], [7.006, 6.823, 6.528], [1.447, 9.821, 10.561], [6.796, 9.391, 6.547], [7.581, 6.105, 0.103], [1.524, 5.187, 4.904], [5.074, 5.515, 5.754], [1.137, 0.515, 7.441], [4.616, 10.196, 3.803], [10.087, 4.519, 3.29], [7.675, 1.254, 0.527], [9.849, 9.504, 7.904], [5.153, 9.46, 8.932], [0.151, 9.621, 5.591], [5.97, 3.321, 5.067], [2.492, 7.291, 5.966], [2.462, 3.124, 8.917], [7.7, 9.998, 2.347], [1.234, 2.757, 3.997], [5.011, 2.676, 9.884], [5.156, 4.925, 3.205], [3.598, 6.644, 2.283], [8.82, 5.58, 8.194], [0.461, 7.63, 3.997], [3.708, 1.726, 4.912], [2.927, 7.642, 10.608], [4.842, 2.252, 2.374], [2.51, 9.049, 2.062], [1.821, 5.261, 7.597]], "Si": [[3.237, 8.401, 6.838], [10.53, 10.573, 6.847], [8.369, 4.725, 0.513], [0.435, 4.06, 4.46], [4.331, 0.128, 5.196], [4.992, 2.351, 5.866], [5.961, 4.87, 4.549], [8.941, 9.28, 1.608], [1.45, 6.085, 6.256], [9.002, 3.991, 8.588], [5.493, 6.37, 7.054], [0.479, 6.085, 0.145], [4.101, 5.124, 2.018], [8.457, 1.32, 7.915], [10.434, 8.101, 5.324], [2.571, 10.57, 7.759], [7.938, 7.135, 3.579], [9.091, 2.63, 5.886], [8.511, 3.996, 3.314], [4.664, 10.701, 9.854], [1.377, 10.102, 1.443], [1.727, 8.416, 9.735], [2.569, 7.534, 1.48], [7.12, 8.196, 5.523], [8.304, 0.34, 10.14], [3.902, 2.455, 8.748], [10.688, 7.789, 2.492], [6.615, 9.482, 8.18], [1.389, 4.305, 8.842]], "Zr": [[2.854, 2.241, 2.87], [5.76, 9.54, 2.236], [5.786, 6.63, 10.367], [8.977, 5.758, 6.202], [9.263, 8.145, 9.163], [6.041, 2.359, 0.858]]}}, "structure_relaxed_by_dft": {"cubic_cell_side_angstrom": 10.738, "positions_angstrom": {"N": [[10.121, 3.972, 5.828], [8.201, 2.97, 7.401], [10.618, 9.462, 2.024], [7.657, 5.37, 4.191], [3.573, 0.751, 8.814], [6.484, 7.981, 3.952], [1.013, 6.833, 1.566], [7.297, 0.216, 8.645], [5.179, 0.192, 0.634], [8.812, 9.528, 10.654], [8.956, 7.582, 2.267], [8.751, 7.77, 5.068], [3.339, 10.035, 6.276], [7.775, 3.842, 1.815], [9.34, 0.987, 6.458], [2.361, 8.903, 8.229], [0.332, 7.38, 9.754], [10.697, 6.853, 6.454]], "O": [[9.388, 1.238, 9.264], [5.399, 5.776, 8.501], [8.436, 2.682, 4.349], [1.863, 0.835, 1.824], [4.707, 7.791, 7.013], [7.195, 8.087, 8.825], [5.607, 8.077, 0.954], [10.599, 3.765, 8.724], [2.887, 4.057, 2.076], [9.897, 5.234, 0.462], [8.158, 3.741, 9.954], [4.955, 5.094, 0.626], [4.463, 2.913, 7.276], [1.574, 5.065, 10.245], [5.599, 0.853, 5.998], [6.999, 6.818, 6.529], [1.459, 9.81, 10.543], [6.79, 9.386, 6.547], [7.578, 6.115, 0.092], [1.538, 5.165, 4.896], [5.062, 5.526, 5.735], [1.125, 0.516, 7.441], [4.597, 10.215, 3.791], [10.079, 4.526, 3.286], [7.68, 1.26, 0.539], [9.829, 9.483, 7.897], [5.139, 9.434, 8.948], [0.155, 9.602, 5.587], [5.986, 3.33, 5.084], [2.502, 7.275, 5.953], [2.448, 3.101, 8.908], [7.696, 10.0, 2.351], [1.226, 2.735, 3.994], [5.015, 2.678, 9.881], [5.151, 4.902, 3.204], [3.609, 6.636, 2.283], [8.802, 5.58, 8.183], [0.455, 7.613, 3.983], [3.704, 1.751, 4.921], [2.931, 7.625, 10.594], [4.847, 2.246, 2.393], [2.516, 9.039, 2.058], [1.834, 5.243, 7.587]], "Si": [[3.229, 8.403, 6.818], [10.509, 10.557, 6.841], [8.356, 4.729, 0.515], [0.436, 4.049, 4.451], [4.322, 0.143, 5.193], [4.995, 2.363, 5.871], [5.963, 4.873, 4.544], [8.936, 9.281, 1.608], [1.46, 6.067, 6.246], [8.984, 3.987, 8.586], [5.477, 6.374, 7.042], [0.483, 6.075, 0.14], [4.105, 5.114, 2.011], [8.435, 1.315, 7.909], [10.429, 8.082, 5.317], [2.561, 10.566, 7.758], [7.925, 7.131, 3.569], [9.082, 2.623, 5.878], [8.503, 3.996, 3.313], [4.662, 10.69, 9.86], [1.38, 10.093, 1.435], [1.729, 8.402, 9.72], [2.576, 7.523, 1.48], [7.108, 8.193, 5.517], [8.294, 0.336, 10.141], [3.899, 2.454, 8.747], [10.678, 7.775, 2.479], [6.596, 9.47, 8.181], [1.389, 4.292, 8.832]], "Zr": [[2.853, 2.234, 2.869], [5.757, 9.543, 2.238], [5.777, 6.641, 10.346], [8.964, 5.753, 6.198], [9.244, 8.119, 9.157], [6.039, 2.36, 0.865]]}}, "run_times": ["melt and quench on the learned potential PET-MAD-S 1.6, 6 runs (96 to 99 atoms): 6,480 to 7,630 s each on 4 vCPUs (AMD EPYC).", "r²SCAN+rVV10 relaxation in VASP, 6 runs (96 to 99 atoms): 170 to 270 s each on 16 vCPUs (AMD EPYC, Intel Xeon).", "r²SCAN response to a field in VASP, 4 runs (96 to 99 atoms): 955 to 1,835 s each on 16 vCPUs (AMD EPYC).", "r²SCAN+rVV10 force constants in VASP, 4 runs (96 to 99 atoms): 375 to 426 s each on 16 vCPUs (AMD EPYC, Intel Xeon).", "r²SCAN+rVV10 elastic constants in VASP, 6 runs (96 to 99 atoms): 556 to 1,117 s each on 16 vCPUs (AMD EPYC, Intel Xeon).", "HSE06 levels in VASP, 4 runs (96 to 99 atoms): 94 to 175 s each on 16 vCPUs (AMD EPYC, Intel Xeon).", "r²SCAN optical spectrum in VASP, 4 runs (96 to 99 atoms): 395 to 665 s each on 16 vCPUs (AMD EPYC, Intel Xeon)."]}